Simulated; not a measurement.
{"formula": "HfZrZnAl", "space_group": "I-4m2", "property": "relaxed structure and formation energy", "method": {"name": "r²SCAN", "program": "dft", "known_error": "On alloys and other crystals with few anions or none in our tests, it missed measured formation enthalpies by 0.05 eV per atom and volumes by 1.5% on average. Its competing phases and elements may have used any of our builds. Put on one zero, their energies agreed within 0.13 meV per atom in nine of ten, but about one magnetic run in fifty ended in another state."}, "notes": ["A learned potential took the relaxation's first steps, and DFT finished it. No distortion of lower symmetry was looked for, except any that an order of spins or orbitals brings, so the crystal may be unstable against one.", "The values with spin–orbit coupling rest on a further run, with no atom moved. All the others leave it out.", "The hull is built from a list of measured and predicted phases of these elements, in the same method. Most of those were relaxed by a learned potential and then loosely by DFT, which in a few left the potential's cell as it was.", "In our tests the cohesive energies of 22 transition metals missed by 0.4 eV per atom on average, and a compound carries its elements' errors in proportion.", "The states at the Fermi level are averaged over about 0.1 eV.", "Our list of phases has no other structure of this formula, so none was compared."], "structure": {"cell": {"a": 4.301, "c": 7.991}, "sites": [["Hf", "2a", 0, 0, 0], ["Zr", "2b", 0, 0, 0.5], ["Zn", "2c", 0, 0.5, 0.25], ["Al", "2d", 0, 0.5, 0.75]], "relaxed_in": "r²SCAN", "before_relaxation": {"source": "a calculated one from the Alexandria database", "space_group": "I-4m2", "cell": {"a": 4.325, "c": 8.019}, "sites": [["Hf", "2a", 0, 0, 0], ["Zr", "2b", 0, 0, 0.5], ["Zn", "2c", 0, 0.5, 0.25], ["Al", "2d", 0, 0.5, 0.75]]}}, "values": {"formation_energy_eV_per_atom": -0.332, "energy_above_hull_meV_per_atom": 91, "cohesive_energy_eV_per_atom": 4.61, "band_gap_eV": 0.0, "states_at_fermi_level_per_eV_per_atom": 0.72, "unenhanced_sommerfeld_coefficient_mJ_per_K2_per_mol_of_atoms": 1.69, "density_g_per_cm3": 8.13, "volume_Å3_per_atom": 18.48, "magnetic_order": "none", "formation_energy_with_spin_orbit_eV_per_atom": -0.331, "band_gap_with_spin_orbit_eV": 0.0, "states_at_fermi_level_with_spin_orbit_per_eV_per_atom": 0.72, "dimensions_of_bonding": 3, "is_polar": false, "nearest_neighbours_Å": {"Hf–Al": 2.94, "Hf–Zn": 2.94, "Zr–Zn": 2.94}, "neighbours": {"Hf": "4 Zn at 2.94 Å, 4 Al at 2.94 Å and 4 Zr at 3.04 Å [cuboctahedron]", "Zr": "4 Zn at 2.94 Å, 4 Al at 2.94 Å and 4 Hf at 3.04 Å [cuboctahedron]", "Zn": "4 Hf at 2.94 Å, 4 Zr at 2.94 Å and 4 Al at 3.04 Å [cuboctahedron]", "Al": "4 Hf at 2.94 Å, 4 Zr at 2.94 Å and 4 Zn at 3.04 Å [cuboctahedron]"}, "lowest_mixture_of_other_formulas": [{"formula": "Hf2Zr2Al3", "space_group": "P6/mmm", "share_of_atoms": 0.486, "formation_energy_eV_per_atom": -0.49, "structure_is_from": "OQMD"}, {"formula": "ZrZn2", "space_group": "Fd-3m", "share_of_atoms": 0.333, "formation_energy_eV_per_atom": -0.374, "structure_is_from": "the Materials Project"}, {"formula": "Hf4Al3", "space_group": "P6/mmm", "share_of_atoms": 0.097, "formation_energy_eV_per_atom": -0.446, "structure_is_from": "the Materials Project"}, {"formula": "Hf2Zn", "space_group": "I4/mmm", "share_of_atoms": 0.083, "formation_energy_eV_per_atom": -0.202, "structure_is_from": "the Materials Project"}], "energy_above_that_mixture_meV_per_atom": 91}, "notes_on_the_results": {"notes": ["The formation energy is relative to hcp Hf, ω-Zr (lower in r²SCAN than its usual form), hcp Zn and fcc Al.", "No lower state came from starting with parallel or opposed spins."]}, "run_times": {"relaxation_and_ground_state": ["The learned potential PET-MAD, first guess at the structure, which DFT may not use (4 atoms): 13 s on 4 vCPUs (AMD EPYC).", "r²SCAN single point, 8 runs: from 7 s (4 atoms, 8×8×8 k-mesh, light settings) to 22 s (8 atoms, 216 k-points, spin-polarised, light settings) on 4 vCPUs, summing to 99 s.", "r²SCAN single point (8 atoms, 256 k-points, spin-polarised, light settings): 21 s on 16 vCPUs (Intel Xeon).", "r²SCAN relaxation (4 atoms, 600 k-points, 4 steps): 13 s on 4 vCPUs (AMD EPYC).", "r²SCAN relaxation (4 atoms, 3,456 k-points, 5 steps): 20 s on 16 vCPUs (AMD EPYC).", "r²SCAN single point with band energies (4 atoms, 600 k-points, bands at 307 k-points): 19 s on 4 vCPUs (AMD EPYC).", "r²SCAN single point with density of states (4 atoms, 2,025 k-points): 22 s on 4 vCPUs (AMD EPYC).", "r²SCAN+SOC single point with density of states (4 atoms, 2,025 k-points): 19 s on 16 vCPUs (AMD EPYC).", "Together these used 27 vCPU-minutes."]}}